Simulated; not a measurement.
{"formula": "BaPbOS", "space_group": "Pca2_1", "property": "electric field gradients and quadrupole couplings", "method": {"name": "r²SCAN+rVV10", "program": "dft", "known_error": "In our tests on 74 crystals, 83 quadrupole couplings of various elements lay typically 10% from the measured ones, and within 25% four times in five, though small ones can be far off."}, "notes": ["The gradients are for atoms at rest. Vzz is the tensor's principal value of largest size. A coupling is the size of eQVzz/h, for the isotope's tabulated quadrupole moment Q (Stone, IAEA, INDC(NDS)-0833, 2021).", "Spin–orbit coupling is left out, which can move the gradients at and beside Pb. In our tests it moved some heavy elements' by next to nothing, and Bi's in Bi₂Se₃ by over half.", "We haven't compared a gradient at Pb with measurement, so the known error doesn't cover it.", "The remaining notes are on the crystal's structure and ground state.", "The gap in r²SCAN+rVV10 is typically 20 to 30% too narrow, by our tests.", "With spin–orbit coupling a gap in r²SCAN+rVV10 is usually too narrow, so it needn't be nearer the real one than the gap without."], "caution": "Some of these results are doubtful; see the notes after them.", "structure": {"cell": {"a": 7.507, "b": 7.658, "c": 7.326}, "sites": [["Ba", "4a", 0.079, 0.1028, 0], ["Pb", "4a", 0.049, 0.6043, 0.0828], ["O", "4a", 0.1166, 0.1749, 0.6363], ["S", "4a", 0.2091, 0.7626, 0.7986]], "relaxed_in": "r²SCAN+rVV10", "starting_structure": "a calculated one from the Open Quantum Materials Database"}, "values": {"sites": {"Ba": {"Vzz_1e21_V_per_m2": 9.71, "asymmetry": 0.69, "isotope": "137Ba", "quadrupole_coupling_size_MHz": 55.4, "highest_NQR_line_MHz": 29.8}, "Pb": {"Vzz_1e21_V_per_m2": -49.8, "asymmetry": 0.27}, "O": {"Vzz_1e21_V_per_m2": 6.34, "asymmetry": 0.28, "Vzz_axis": "towards a neighbouring Pb", "isotope": "17O", "quadrupole_coupling_size_MHz": 3.92, "highest_NQR_line_MHz": 1.16}, "S": {"Vzz_1e21_V_per_m2": 6.02, "asymmetry": 0.95, "isotope": "33S", "quadrupole_coupling_size_MHz": 10.1, "highest_NQR_line_MHz": 5.75}}}, "ground_state": {"method": "r²SCAN+rVV10", "program": "dft", "energy_above_hull_meV_per_atom": 73, "magnetic_order": "none"}, "notes_on_the_results": {"notes": ["By Löwdin's projections, O's p orbital along the axis of Vzz holds 1.53 electrons, and the two across it 1.72 each on average. These counts move charge from anions to cations, so they compare only between sites with like neighbours, and to about 0.03 electron. In our tests an imbalance of under 0.2 electron followed the gradient poorly.", "Where the asymmetry is near 1, Vzz's sign and axis say little."]}, "run_times": {"this_property": ["r²SCAN+rVV10 single point with electric field gradients (16 atoms, 96 k-points): 17 s on 16 vCPUs (Intel Xeon).", "r²SCAN+rVV10 single point (16 atoms, 96 k-points): 27 s on 16 vCPUs (Intel Xeon).", "Together these used 12 vCPU-minutes."]}}